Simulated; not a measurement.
{"formula": "Ag2(SO4)F", "space_group": "C2", "property": "relaxed structure and formation energy", "method": {"name": "r²SCAN+rVV10", "program": "dft", "known_error": "On layered crystals in our tests, it missed measured formation enthalpies by 0.08 eV per atom and volumes by 1.9% on average. Its competing phases and elements may have used any of our builds. Put on one zero, their energies agreed within 0.13 meV per atom in nine of ten, but about one magnetic run in fifty ended in another state."}, "notes": ["A learned potential took the relaxation's first steps, and DFT finished it. No distortion of lower symmetry was looked for, except any that an order of spins or orbitals brings, so the crystal may be unstable against one.", "The hull is built from a list of measured and predicted phases of these elements, in the same method. Most of those were relaxed by a learned potential and then loosely by DFT, which in a few left the potential's cell as it was.", "In our tests the cohesive energies of 22 transition metals missed by 0.4 eV per atom on average, and a compound carries its elements' errors in proportion.", "The states at the Fermi level are averaged over about 0.1 eV.", "A label such as O1 counts that element's sites, in the structure's order.", "The formation energy is relative to fcc Ag, orthorhombic S₈, O₂ molecules and F₂ molecules.", "Our list of phases has no other structure of this formula, so none was compared."], "caution": "Some of these results are doubtful; see the notes after them.", "values": {"formation_energy_eV_per_atom": -1.06, "energy_above_hull_meV_per_atom": 32, "cohesive_energy_eV_per_atom": 3.77, "band_gap_eV": 0.0, "states_at_fermi_level_per_eV_per_atom": 0.63, "unenhanced_sommerfeld_coefficient_mJ_per_K2_per_mol_of_atoms": 1.48, "density_g_per_cm3": 5.5, "volume_Å3_per_atom": 12.48, "magnetic_order": "none", "list_of_orders": [{"order": "parallel spins (0.2 μB on Ag and 0.2 μB on F)", "energy_meV_per_magnetic_atom": 0}, {"order": "spins opposed in all of the Ag–F pairs at 3.73 Å, all of the Ag–Ag pairs at 3.98 Å and none of the F–F pairs at 4.99 Å (0.1 μB on Ag and 0.2 μB on F)", "energy_meV_per_magnetic_atom": 4.8}, {"order": "spins opposed in all of the F–F pairs at 4.99 Å (0.2 μB on F)", "energy_meV_per_magnetic_atom": 9.2}], "dimensions_of_bonding": 3, "is_polar": true, "nearest_neighbours_Å": {"S–O": 1.48, "Ag–F": 2.13}, "neighbours": {"Ag": "1 F at 2.13 Å, 5 O at 2.27 to 2.84 Å and 1 Ag at 3.02 Å [1 more O at 3.18 Å]", "S": "4 O (2 at 1.48 and 2 at 1.50 Å)", "O1": "1 S at 1.48 Å and 3 Ag (1 at 2.32, 1 at 2.57 and 1 at 2.84 Å)", "O2": "1 S at 1.50 Å and 2 Ag at 2.27 and 2.40 Å", "F": "2 Ag at 2.13 Å (146° apart)"}, "shortest_distances_of_other_pairs_Å": {"Ag–S": 3.09}, "lowest_mixture_of_other_formulas": [{"formula": "Ag2SO4", "space_group": "Fddd", "share_of_atoms": 0.5, "formation_energy_eV_per_atom": -1.012, "structure_is_from": "the Materials Project"}, {"formula": "AgSO3F", "space_group": "P2_1", "share_of_atoms": 0.321, "formation_energy_eV_per_atom": -1.321, "structure_is_from": "the Materials Project"}, {"formula": "Ag3F4", "space_group": "I-42d", "share_of_atoms": 0.125, "formation_energy_eV_per_atom": -1.259, "structure_is_by_analogy": true}, {"formula": "O2", "space_group": "C2/m", "share_of_atoms": 0.054, "formation_energy_eV_per_atom": -0.068, "structure_is_from": "the Materials Project"}], "energy_above_that_mixture_meV_per_atom": 32}, "structure": {"cell": {"a": 7.3, "b": 5.873, "c": 4.993, "beta": 111.18}, "sites": [["Ag", "4c", 0.1808, 0, 0.2705], ["S", "2a", 0, 0.5028, 0], ["O", "4c", 0.0518, 0.3619, 0.2619], ["O", "4c", 0.1697, 0.6518, 0.0149], ["F", "2b", 0, 0.894, 0.5]], "relaxed_in": "r²SCAN+rVV10", "before_relaxation": {"source": "a calculated one from the Alexandria database", "space_group": "I222", "cell": {"a": 3.984, "b": 7.039, "c": 8.004}, "sites": [["Ag", "4i", 0, 0, 0.3233], ["S", "2b", 0.5, 0, 0], ["O", "8k", 0.2015, 0.3706, 0.391], ["F", "2d", 0, 0.5, 0]]}}, "notes_on_the_results": {"notes": ["The crystal's relaxation began in space group I222 with 8 atoms in the primitive cell, and didn't keep that symmetry.", "Through its 5 O and 1 F, Ag shares edges with 1 Ag and 1 S, and corners with 7 Ag (Ag–O/F–Ag 96 to 146°) and 3 S. Through its 4 O, S shares edges with 2 Ag, and corners with 6 Ag.", "This is the lowest state found from 15 collinear starts. The list's distances and energies, per Ag, are from rougher runs with fewer k-points, on one structure from earlier in the search, far from the final one. With the two compared states relaxed and with the full k-points, this state lies 165 meV per Ag below parallel spins.", "By the formula's charges, there are holes on its Ag or its anions, which r²SCAN+rVV10 may spread too far. So the real crystal may have moments or a gap, as most other salts with such holes do in our calculations."]}, "run_times": {"relaxation_and_ground_state": ["The learned potential PET-MAD, first guess at the structure, which DFT may not use (8 atoms): 17 s on 4 vCPUs (AMD EPYC).", "r²SCAN+rVV10 single point, 7 runs (8 atoms): from 7 s (288 k-points, light settings) to 15 s (288 k-points, spin-polarised, light settings) on 4 vCPUs (AMD EPYC), summing to 83 s.", "r²SCAN+rVV10 single point, 25 runs: from 8 s (8 atoms, 288 k-points, spin-polarised, light settings) to 18 s (16 atoms, 180 k-points, spin-polarised, light settings) on 16 vCPUs, summing to 4.9 min.", "r²SCAN+rVV10 relaxation, 9 runs (spin-polarised): from 19 s (8 atoms, 360 k-points, 5 steps) to 2.2 min (16 atoms, 576 k-points, 21 steps) on 16 vCPUs (AMD EPYC), summing to 9.3 min.", "r²SCAN+rVV10 single point with band energies (8 atoms, 432 k-points, bands at 602 k-points): 17 s on 16 vCPUs (AMD EPYC).", "Together these used 4.0 vCPU-hours."]}}